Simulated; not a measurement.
{"formula": "BaPtPuO6", "space_group": "P-31c", "property": "orbital make-up of the electronic states", "method": {"name": "r²SCAN, with Löwdin's projections of the states", "program": "our DFT code", "known_error": "In our tests on 61 crystals, our DFT code and VASP agreed within 0.05 eV on a centre and 1 point on a share nine times in ten, but another choice of orbitals often changes a share by 10 to 60% of itself, and typically moves a centre by 0.1 eV, or by 0.3 for an early metal's d and 0.7 for a metal's p."}, "notes": ["Our DFT code projects the states on free atoms' orbitals, made orthogonal by Löwdin's method, and our own script averages over energy, so counts and shares are approximate.", "A shell's centre is the mean energy of the middle 80% of its filled states, over all its element's atoms, and its marks are the means around their 10% and 90% points. Its count includes its share of the bonds, so a formally empty shell has one too.", "What a shell has below the lowest energy that is counted, as in the 2s bands of N, O and F, is left out, so its count can be short.", "Energies are from the valence-band top, and states are counted down to −12 eV, or −17 for Ba 5p. A shell may have gaps between its marks, so its centre is a mean and needn't be a level. Weight in a distant band can pull a mark far out, and the centre too.", "In reality the 5f states of Pu are much changed by spin–orbit coupling and by correlation, which are left out, so their figures are only a rough guide.", "The shares of the highest filled and the lowest empty state are means over any states that are degenerate with them. Those within 0.3 eV can differ, since a flatter band nearby can outweigh that state.", "The rest of the states lies in shells that aren't named, such as most elements' outer s, or in no orbital, as between the atoms. Most metals' empty p shells aren't projected on, so their neighbours' counts and shares take in part of that weight.", "The empty d shell of Ba is projected on for the shares, and not for the counts.", "The d shells of Ba and Pu are wide enough to take in part of the neighbours' states, so their weight in the filled states can be too high.", "These states are calculated without spin–orbit coupling, which would split Ba 5p and Pt 5d.", "The remaining notes are on the crystal's structure and ground state.", "A partly filled 5f shell has several states in r²SCAN, and a calculation can end in one that is up to 0.1 eV per atom above the lowest, with another gap and another ranking of the magnetic orders.", "r²SCAN puts the filled 5f levels of plutonium too high and the empty ones too low, so the real gap may be much wider than r²SCAN's, as it was by 1.5 to 2 eV in our tests of three dioxides.", "r²SCAN can choose the wrong magnetic order, or give one to a crystal that really has none."], "caution": "The crystal's structure or ground state is in some doubt; see the notes after the results.", "structure": {"cell": {"a": 5.338, "c": 11.898}, "sites": [["Ba", "2b", 0, 0, 0], ["Pt", "2c", "1/3", "2/3", 0.25], ["Pu", "2d", "2/3", "1/3", 0.25], ["O", "12i", 0.0091, 0.3676, 0.1546]], "relaxed_in": "r²SCAN", "starting_structure": "a calculated one from the Alexandria database"}, "values": {"filled_shells": {"Ba 5p": {"electrons_per_atom": 5.9, "centre_eV": -11.2, "lower_mark_eV": -11.3, "upper_mark_eV": -10.0}, "Pt 5d": {"electrons_per_atom": 7.5, "centre_eV": -4.17, "lower_mark_eV": -6.2, "upper_mark_eV": -0.7}, "Pu 6d": {"electrons_per_atom": 1.5, "centre_eV": -4.43, "lower_mark_eV": -6.2, "upper_mark_eV": -2.0}, "Pu 5f": {"electrons_per_atom": 4.8, "centre_eV": -1.96, "lower_mark_eV": -4.0, "upper_mark_eV": -0.3}, "O 2p": {"electrons_per_atom": 4.7, "centre_eV": -3.3, "lower_mark_eV": -5.9, "upper_mark_eV": -1.1}}, "shares_within_0.3_eV_of_the_valence_band_top_percent": {"Pu 5f": 49, "O 2p": 36, "Pt 5d": 11, "Ba 5d": 1, "the rest": 3}, "shares_within_0.3_eV_of_the_conduction_band_bottom_percent": {"Pu 5f": 77, "O 2p": 17, "Pt 5d": 3, "Ba 5d": 1, "the rest": 2}, "shares_of_the_highest_filled_state_percent": {"O 2p": 48, "Pu 5f": 29, "Pt 5d": 20, "the rest": 3}, "shares_of_the_lowest_empty_state_percent": {"Pu 5f": 80, "O 2p": 15, "Pt 5d": 2, "Ba 5d": 1, "the rest": 2}, "other_spins_edge_below_the_valence_band_top_eV": 0.23, "other_spins_edge_above_the_conduction_band_bottom_eV": 0.63, "top_and_bottom_have_opposite_spins": false}, "ground_state": {"method": "r²SCAN", "program": "our DFT code", "energy_above_hull_meV_per_atom": 86, "magnetic_order": "ferromagnetic", "kind_of_order_is_decided_in_this_method": false}, "notes_on_the_results": {"notes": ["The highest energy at which Ba 5p holds most of the states is −10.95 eV, and the next band begins 4.55 eV above that.", "The remaining notes are on the crystal's structure and ground state.", "The ground state's moments on plutonium are the spins alone, without the orbital moments that spin–orbit coupling brings. The real moments on plutonium, and their order, may be quite different, or they may vanish.", "The magnetic order is undecided, since the lowest states are too close to rank with confidence.", "The gap depends on the order: in r²SCAN and on the same k-points, another state, with opposed spins and no net moment, has a gap that is 0.06 eV wider.", "A distortion to a lower symmetry strains the crystal by up to 0.4% and shifts atoms by up to 0.04 Å, which is averaged out in the structure that is given."]}, "run_times": {"this_property": ["Our DFT code, r²SCAN single point with density of states, 2 runs (18 atoms, 147 k-points, 720-point k-mesh for the density of states, spin-polarised): 2.5 to 2.7 min each on 16 vCPUs (Intel Xeon).", "Of these, the runs added for the analysis of the shells (methods run: r²SCAN) used 43 vCPU-minutes.", "Of these, the runs added for the analysis of the band edges (methods run: r²SCAN) used 40 vCPU-minutes.", "A calculation may also rest on runs that weren't added for it."]}}